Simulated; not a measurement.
{"formula": "Na3CrNp2S6", "space_group": "C2/m", "property": "refractive index and optical absorption", "method": {"name": "r²SCAN by independent particles, moved to HSE06's gap, without excitons, local fields, phonons or spin–orbit coupling", "program": "dft", "known_error": "In our test on PbTe, whose gap spin–orbit coupling nearly closes, this method falsely made it a solar cell of 28% efficiency."}, "notes": ["Spin–orbit coupling, which is left out, splits a partly filled f shell, and may change the gap and this spectrum markedly.", "HSE06 can open a false gap in a magnetic chalcogenide, pnictide or intermetallic compound of V, Cr, Fe, Co or Ni that is really a metal, or make a real gap far too wide: in one of our tests three times the measured one.", "The onsets share the error of HSE06's gap. We have no test on such magnets, and in our tests on four magnetic dioxides of actinides HSE06 missed the measured gap by 0.3 eV on average.", "Coordinates of k are in the reciprocal axes of the conventional cell.", "The remaining notes are on the crystal's structure and ground state.", "A partly filled 5f shell has several states in r²SCAN, and a calculation can end in one that is up to 0.1 eV per atom above the lowest, with another gap and another ranking of the magnetic orders.", "The ground state's moments on neptunium are the spins alone, without the orbital moments that spin–orbit coupling brings. The real moments on neptunium, and their order, may be quite different, or they may vanish.", "r²SCAN puts the filled 5f levels of neptunium too high and the empty ones too low, so the real gap may be much wider than r²SCAN's.", "The ground state's two gaps alone don't show whether spin–orbit coupling has inverted the bands.", "With spin–orbit coupling a gap in r²SCAN is usually too narrow, unless the bands are inverted, so it needn't be nearer the real one than the gap without.", "r²SCAN can choose the wrong magnetic order, or give one to a crystal that really has none."], "caution": "Some of these results are doubtful; see the notes after them.", "values": {"refractive_index_at_long_wavelengths": 2.79, "electronic_permittivity": 7.8, "refractive_index_at_589_nm": 1.86, "refractive_index_at_589_nm_by_polarisation": {"at 3° from b": 1.54, "at 5° from a": 1.83, "nearly perpendicular to the ab plane": 2.26}, "birefringence_at_long_wavelengths": 0.867, "birefringence_at_589_nm": 0.723, "abbe_number": null, "onset_of_direct_absorption_at_1_per_μm_eV": 1.2, "onset_above_band_gap_eV": 0.27, "onset_of_direct_absorption_at_10_per_μm_eV": 1.26, "direct_absorption_at_589_nm_per_μm": 9.4, "efficiency_of_an_ideal_solar_cell_0.5_μm_thick_by_direct_absorption_percent": 23.7}, "structure": {"cell": {"a": 6.865, "b": 11.73, "c": 6.982, "beta": 108.8}, "sites": [["Na", "2a", 0, 0, 0], ["Na", "4g", 0, 0.3368, 0], ["Cr", "2d", 0, 0.5, 0.5], ["Np", "4h", 0, 0.1701, 0.5], ["S", "4i", 0.2704, 0, 0.716], ["S", "8j", 0.2297, 0.3472, 0.7249]], "relaxed_in": "r²SCAN", "starting_structure": "a calculated one from the Alexandria database"}, "ground_state": {"method": "r²SCAN", "program": "dft", "energy_above_hull_meV_per_atom": 55, "magnetic_order": "ferromagnetic", "kind_of_order_is_decided_in_this_method": false}, "notes_on_the_results": {"notes": ["Spin–orbit coupling takes much of r²SCAN's gap, so this spectrum, which lacks it, may be far from the real one.", "Every transition is moved up by 0.84 eV, which makes the least direct gap 1.17 eV, as in HSE06. The band gap in HSE06 is 0.93 eV, and without phonons nothing is absorbed between the two.", "The transition across r²SCAN's least direct gap, at a point near k = (0.65, 0, −0.19), is weak: its Kane energy 2|p|²/m is 0.03 eV, as a mean over polarisations. No transition at that point up to 3.0 eV higher has a mean Kane energy of 1 eV. But absorption is strong just above that gap, so the transition across the least direct gap doesn't describe the edge.", "Some polarisation reaches 1 per μm at 1.18 eV, and at 1.26 eV all of them do, a spread of 0.08 eV. The first polarisation lies along b and the last perpendicular to the ab plane, 90° apart.", "Up to 8 eV, the mean ε₂, smoothed by 0.1 eV, has 5 peaks, of which the lowest in energy and the most prominent are 10 at 1.4 eV, 2.5 at 3.2 eV, 2.4 at 3.8 eV and 6.2 at 5.6 eV.", "Light of 589 nm lies above the direct gap, so the index there is the real part of a complex one, which we haven't tested and which can change fast with the wavelength. The mean index rises by 0.3278 from 656 to 486 nm, for an Abbe number of 2.7, which doesn't count, since the crystal absorbs at or near those wavelengths.", "Sunlight (AM1.5G) offers 51.7 mA/cm² above the band gap of 0.93 eV, of which a film 500 nm thick on a mirror, with no reflection at its front, absorbs 40.4 by direct transitions. With only the radiative loss of a perfect absorber with that gap, a film's efficiency would be 23.7%. That is as uncertain as the absorption near the edge.", "The shift exceeds the gap that it corrects, so the strength of the absorption near the edge is uncertain. Where that absorption is strong, the index is uncertain too, even at long wavelengths. In a magnet one shift for all transitions is crude, and those within an ion's own shell, which colour many such crystals, are missing. With Np, spin–orbit coupling could lower the edge by anything from almost nothing to about 1.2 eV, and no value from this spectrum is corrected for that. If p, d or f levels of Np form a band edge, spin–orbit coupling mixes them, which can brighten a weak or forbidden transition, though not one that parity forbids, and can shrink the spread between polarisations. r²SCAN misplaces the f levels of Np, so the transitions from or to them are unreliable.", "The remaining notes are on the crystal's structure and ground state.", "The magnetic order is undecided, since an order that lay near or below parallel spins in rougher runs has no final run on this structure."]}, "run_times": {"this_property": ["HSE06 single point with band energies, 2 runs (12 atoms, 3×3×3 k-mesh, bands at 14 k-points, spin-polarised): 7.4 to 25 min each on 16 vCPUs (Intel Xeon).", "PBEsol+U single point, 6 runs (12 atoms, 18 k-points, spin-polarised): 19 s to 2.8 min each on 4 vCPUs (Intel Xeon), summing to 4.9 min.", "PBEsol+U search for the lowest filling of the orbitals (12 atoms, 18 k-points, spin-polarised, light settings): 5.9 min on 4 vCPUs (Intel Xeon).", "r²SCAN single point with independent-particle optics, 2 runs (12 atoms, 180 k-points, spin-polarised): 8.7 min (80 empty bands, k·p interpolation between the k-points) and 15 min (1 k-point for the optics, 45 empty bands) on 16 vCPUs.", "Together these used 16 vCPU-hours."]}}